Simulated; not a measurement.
{"formula": "ZrAuZn", "space_group": "P6_3/mmc", "property": "Mössbauer parameters", "of": {"nucleus": "197Au"}, "method": {"name": "r²SCAN", "program": "dft", "known_error": "Those of linear gold(I) were 11 to 38% too small, and those of square-planar gold(III) up to 1.9 mm/s off, most of all where the measured one is near zero."}, "notes": ["Spin–orbit coupling is left out, which can move the gradients at and beside Au. In our tests it moved some heavy elements' by next to nothing, and Bi's in Bi₂Se₃ by over half.", "The line was fitted to shifts from −1.47 to +2.45 mm/s, so one outside that range may be further off."], "values": {"sites": {"Au": {"isomer_shift_mm_per_s": null, "quadrupole_splitting_mm_per_s": 2.96, "Vzz_1e21_V_per_m2": 27.9, "asymmetry": 0, "Vzz_axis": "along c (towards a neighbouring Zn)"}}}, "structure": {"cell": {"a": 4.566, "c": 5.822}, "sites": [["Zr", "2a", 0, 0, 0], ["Au", "2c", "1/3", "2/3", 0.25], ["Zn", "2d", "1/3", "2/3", 0.75]], "relaxed_in": "r²SCAN", "starting_structure": "a calculated one from the Alexandria database"}, "ground_state": {"method": "r²SCAN", "program": "dft", "energy_above_hull_meV_per_atom": 0, "magnetic_order": "none"}, "notes_on_the_results": {"notes": ["The parameters are for atoms at rest. Velocities are for the γ ray of 77.3 keV. The splitting has the sign of eQVzz, for the ground level's tabulated quadrupole moment Q of +547 mb (Stone, IAEA, INDC(NDS)-0833, 2021).", "At Au the isomer shift comes out as +4.61 mm/s.", "By Löwdin's projections in the DFT code, Au's d orbitals hold 9.60 electrons, and dxy + dx²−y² − (dxz + dyz)/2 − dz² is −0.05, with z along the axis of Vzz. These counts move charge from anions to cations, so they compare only between sites with like neighbours, and to about 0.03 electron. A positive imbalance makes Vzz more positive, but uneven p orbitals, which aren't counted, often outweigh it.", "The isomer shift is against a source in Pt, from the density at the nucleus by a straight line that is fitted to the measured shifts of 12 sites. It misses those by nearly a fifth of their range, so the shift isn't given as a value."]}, "run_times": {"this_property": ["r²SCAN single point with electric field gradients (6 atoms, 4,536 k-points): 51 s on 4 vCPUs (Intel Xeon).", "r²SCAN single point with electric field gradients on a coarser k-mesh as a check (6 atoms, 2,156 k-points): 11 s on 4 vCPUs (Intel Xeon).", "r²SCAN single point (6 atoms, 1,089 k-points): 14 s on 4 vCPUs (AMD EPYC).", "Together these used 5.1 vCPU-minutes."]}}